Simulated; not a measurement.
{"formula": "NaCu2RuCl8", "space_group": "P-1", "property": "Bader charges", "method": {"name": "r²SCAN+U+rVV10 (U = 3 eV on Cu), with Bader's analysis of the density", "program": "our DFT code", "known_error": "In our tests on over 100 crystals, our DFT code's and VASP's mean charges of an element differed by 0.01 e in the median, and by about 0.3 e at most, in perchlorates, where our DFT code's match a calculation with all the electrons."}, "notes": ["Sites are numbered by element in the order of the structure's list, and are given only where an element's atoms differ by 0.05 e or more.", "A Bader charge is not an oxidation state: in a salt it's usually smaller, and in an alloy it also counts how the atoms share the space.", "Our own script averages the atoms' charges, and gives any maximum of the density on a bond between two like atoms of a non-metal or metalloid to those atoms.", "The remaining notes are on the crystal's structure and ground state.", "r²SCAN+U+rVV10 can choose the wrong magnetic order, or give one to a crystal that really has none.", "Where Cu is beyond divalent, the gap and the moments can be false: r²SCAN with a U gave both to LaCuO₃, whose films are paramagnetic metals (Wang et al., arXiv:2504.07369, 2025)."], "caution": "The crystal's structure or ground state is in some doubt; see the notes after the results.", "structure": {"cell": {"a": 5.952, "b": 6.264, "c": 7.81, "alpha": 70.08, "beta": 88.99, "gamma": 76.58}, "sites": [["Na", "1a", 0, 0, 0], ["Cu", "2i", 0.4694, 0.335, 0.1867], ["Ru", "1b", 0, 0, 0.5], ["Cl", "2i", 0.086, 0.261, 0.2196], ["Cl", "2i", 0.115, 0.2146, 0.6524], ["Cl", "2i", 0.3773, 0.7675, 0.5284], ["Cl", "2i", 0.4504, 0.7288, 0.0755]], "relaxed_in": "r²SCAN+U+rVV10 (U = 3 eV on Cu)", "starting_structure": "a calculated one from the Alexandria database"}, "values": {"mean_charges_e": {"Na": 0.89, "Cu": 0.82, "Ru": 1.42, "Cl": -0.49}, "charges_of_unlike_sites_e": {"Cl1": -0.52, "Cl2": -0.44, "Cl3": -0.43, "Cl4": -0.58}, "mean_basin_volumes_Å3": {"Na": 9.4, "Cu": 13.4, "Ru": 12.5, "Cl": 27.1}}, "ground_state": {"method": "r²SCAN+U+rVV10", "program": "our DFT code", "energy_above_hull_meV_per_atom": 43, "magnetic_order": "antiferromagnetic"}, "notes_on_the_results": {"notes": ["The remaining notes are on the crystal's structure and ground state.", "The crystal has moments on Ru, which has no U, and in our tests on such compounds so narrow a gap in r²SCAN+U+rVV10 was typically a seventh of HSE06's.", "The ground state leaves out spin–orbit coupling, which is strong on Ru, and can change or remove the moments, and with them the order and any gap."]}, "run_times": {"this_property": ["Our DFT code, r²SCAN+U+rVV10 single point with Bader charges (24 atoms, 189 k-points, spin-polarised): 2.5 min on 16 vCPUs (AMD EPYC)."]}}